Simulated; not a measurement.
{"material": "amorphous SiO₂/largely crystalline HfO₂ with an oxide layer of Nb", "family": "dipole layers between amorphous silica and largely crystalline hafnia", "design": {"dopant": "Nb", "codopant": null, "share": 50}, "added_cations_1e14_per_cm2": {"Nb": 7.26}, "method": "Learned potentials made this structure. NEP89 quenched the two films, and PET-MAD relaxed them, and then, with every mass set to 25 u, melted the middle of the stack at 5000 K, held it at 3200 K for 4.5 ps, cooled it to 1400 K in 9 ps and then to 100 K, and relaxed it. r²SCAN at 500 eV (PAW, Γ point, dipole correction) then relaxed it for up to 12 steps, towards 0.12 eV/Å. Atoms tagged 0 stayed where the potentials put them, and those tagged 2 moved as one body. The undoped stacks' and crystalline oxides' values were calculated beforehand in the DFT code, with the same PAW files. A threshold shift is the vacuum step of a blank, which is the same stack with a layer of HfO₂, less this stack's.", "check_against_measurements": "This method missed its check: for six elements, differences between mean shifts were 0.32 V off, where 0.25 was allowed and predicting no change gives 0.44. That supports a large change's direction, and not its size. The other quantities are unchecked. No measured shift was compared for Nb.", "limits": "There is no silicon channel, gate metal or fixed charge, and the layer was put at the interface by hand. The potentials have no explicit long-range electrostatics. PET-MAD's energies favour large dipoles more than r²SCAN's do, so it probably exaggerates differences between layers. The slab's free faces can set its gap. The melt's height is fixed by an assumed volume for each oxide, which the added thickness mostly repeats.", "note": "This is one small glass. Its step scatters from glass to glass by 0.6 to 1.2 V, depending on the layer, so only the mean of many is a prediction. A state's shares are as the DFT code divides it among the atoms, and another division would give other shares.", "zero_of_the_shifts": "The blank only adds HfO₂ to HfO₂, which should shift nothing, yet its vacuum step lies 0.26 ± 0.05 V from that of the stack with no layer, for an unknown cause. So the zero of these shifts is unsure by about that much, and those from the blank were mostly more negative than the measured ones. This layer's mean shift is negative from the blank and positive from the stack with no layer, so the calculation doesn't show which way it moves a threshold.", "threshold_shift_of_all_cells_V": {"mean": -0.194, "standard_error": 0.054, "cells": 128, "mean_from_the_stack_with_no_layer": 0.071}, "r2SCAN": {"vacuum_step_hafnia_less_silica_eV": -0.26, "slab_gap_eV": 2.723, "highest_filled_state_shares": {"O": 0.96, "Si": 0.0, "Hf": 0.04, "Nb": 0.0}, "lowest_empty_state_shares": {"O": 0.34, "Si": 0.0, "Hf": 0.03, "Nb": 0.63}, "threshold_shift_V": -1.29, "largest_force_left_eV_per_angstrom": 0.089, "dopants": {"Nb": {"effective_coordination_number": 5.16, "oxygen_bond_angstrom": 1.947, "share_of_its_oxygens_on_Si": 0.27, "share_of_its_oxygens_on_Hf": 0.61}}, "Si_O_Si_bridges": 43, "oxygens_on_one_Si": 10, "O_O_bonds": 0}, "structure_from_the_learned_potentials": {"cell_angstrom": [10.5, 10.5, 30.0], "elements": "O O Si O O O O O O O Si O O O Si Si O O Si Si O O Si Si O O Si O Si Si O Si Si Si Si Si O Si Si O Si O Si O O O O O Si O O O O O O Si O O O O O O O Si O O Si O O O O O Hf O O Hf O O O O O Hf Hf Hf O Hf O O O O Hf O O O Hf O O Hf Hf O O O O O O O Hf O O O Hf Hf Hf O O O O O O O O Hf O O O Hf Hf Hf O Hf O Hf O O Hf O O O O Hf Hf Hf O O O O O O Nb Nb O Nb O O O O O O O O Nb Nb Nb O O Nb O Nb O O O O", "tags": "0101110100101101000010010111110001110000000001010000111101111101111110002112122122111122222122111122112112122111211221212211211212222112112212211111111111111111111111111111", "positions_angstrom": [[8.918, 8.432, 8.436], [2.037, 8.616, 11.755], [9.775, 1.052, 7.203], [5.682, 8.467, 14.523], [7.724, 7.554, 10.732], [5.727, 0.782, 11.266], [4.837, 8.443, 8.034], [8.982, 6.675, 13.018], [6.283, 1.078, 8.65], [0.777, 1.049, 6.615], [5.169, 7.552, 13.255], [5.702, 6.305, 5.606], [10.045, 8.557, 10.747], [5.864, 4.359, 10.272], [7.134, 6.383, 6.478], [0.577, 9.325, 11.701], [3.78, 4.45, 5.351], [2.109, 9.531, 5.49], [1.842, 8.138, 6.332], [5.511, 2.351, 8.005], [3.903, 6.896, 14.098], [2.535, 3.349, 7.305], [4.111, 5.93, 6.002], [7.492, 3.97, 10.247], [6.579, 3.515, 7.782], [0.031, 9.484, 13.192], [0.351, 1.492, 10.091], [3.902, 5.301, 11.997], [7.772, 6.477, 11.952], [8.62, 8.701, 10.003], [4.159, 5.885, 7.626], [8.142, 3.76, 7.504], [2.794, 3.078, 8.874], [0.128, 2.942, 12.739], [4.378, 5.047, 10.454], [9.925, 5.667, 13.868], [8.94, 2.442, 6.903], [2.239, 0.499, 6.189], [9.228, 8.556, 6.846], [8.087, 7.658, 6.076], [5.133, 6.892, 8.469], [8.111, 5.044, 6.479], [3.501, 2.99, 6.04], [4.367, 2.756, 9.073], [4.866, 2.257, 6.53], [10.281, 2.571, 11.181], [2.849, 6.98, 5.683], [7.576, 2.371, 10.557], [3.508, 9.333, 8.364], [3.264, 0.193, 7.47], [6.653, 6.576, 8.02], [2.259, 8.384, 7.901], [6.354, 6.594, 12.739], [4.697, 6.58, 9.972], [9.724, 4.147, 13.329], [3.436, 9.391, 11.505], [0.204, 7.961, 6.388], [2.978, 4.458, 9.801], [7.878, 10.151, 10.225], [3.49, 0.292, 12.336], [4.65, 8.467, 12.036], [0.81, 0.255, 10.988], [8.663, 4.085, 9.015], [6.896, 0.942, 10.173], [3.55, 9.703, 9.919], [8.028, 4.99, 11.365], [4.83, 1.195, 12.549], [1.696, 2.112, 9.455], [10.419, 1.677, 13.73], [9.102, 10.183, 6.594], [2.8, 1.732, 5.258], [9.939, 0.973, 8.823], [10.289, 8.038, 24.316], [5.014, 0.092, 21.105], [6.283, 4.464, 15.102], [6.789, 2.79, 24.318], [1.67, 4.869, 21.024], [1.542, 4.083, 24.69], [3.289, 1.315, 22.928], [3.616, 7.734, 20.338], [10.287, 9.289, 22.732], [3.289, 2.789, 24.316], [4.246, 1.117, 17.696], [10.024, 9.943, 20.353], [3.425, 4.34, 14.862], [10.37, 4.275, 20.516], [8.539, 1.644, 24.742], [3.289, 6.566, 22.93], [6.79, 6.565, 22.93], [8.537, 9.333, 24.69], [8.539, 5.453, 23.217], [4.749, 9.81, 16.392], [10.29, 6.567, 22.926], [1.538, 1.642, 24.74], [7.772, 1.767, 17.597], [3.189, 2.272, 19.205], [0.412, 2.465, 19.959], [6.787, 4.362, 20.474], [3.289, 8.039, 24.317], [5.038, 1.643, 24.742], [8.297, 0.933, 15.714], [2.428, 8.793, 15.554], [10.288, 1.316, 22.929], [8.364, 6.848, 17.442], [8.392, 10.384, 18.73], [5.04, 6.893, 24.742], [2.981, 4.57, 16.948], [6.788, 9.288, 22.733], [10.288, 4.04, 22.736], [6.055, 1.488, 16.277], [6.65, 1.2, 20.563], [6.975, 5.385, 16.787], [6.79, 8.038, 24.317], [9.537, 5.754, 15.448], [9.812, 1.962, 17.525], [5.035, 4.084, 24.69], [8.535, 4.085, 24.692], [6.003, 1.013, 18.694], [6.789, 1.316, 22.93], [5.379, 2.838, 20.796], [8.541, 6.892, 24.742], [5.039, 0.202, 23.217], [8.48, 0.414, 21.169], [3.262, 7.84, 17.656], [3.289, 4.039, 22.732], [3.516, 3.812, 20.526], [4.675, 6.728, 19.039], [1.538, 0.203, 23.215], [4.966, 5.362, 20.958], [5.039, 5.453, 23.218], [5.038, 9.333, 24.69], [8.537, 0.204, 23.217], [6.788, 4.038, 22.734], [0.472, 7.974, 17.671], [3.33, 9.599, 20.636], [1.537, 9.333, 24.688], [3.486, 5.033, 18.835], [8.573, 5.128, 21.061], [3.289, 9.287, 22.733], [10.289, 2.789, 24.318], [5.187, 2.91, 14.905], [1.538, 5.453, 23.218], [1.538, 6.893, 24.742], [4.153, 2.922, 16.692], [1.484, 3.433, 17.287], [1.592, 5.925, 16.404], [7.756, 2.729, 19.714], [0.163, 9.946, 15.958], [2.649, 5.081, 13.36], [9.737, 0.071, 14.567], [6.341, 5.349, 18.761], [0.958, 1.872, 18.205], [9.223, 8.226, 19.863], [1.022, 6.032, 13.603], [8.023, 9.724, 14.036], [6.26, 8.124, 19.15], [5.04, 6.417, 16.804], [4.55, 2.738, 12.931], [3.261, 10.039, 18.678], [5.612, 0.838, 13.95], [4.118, 8.063, 15.907], [7.904, 8.517, 18.468], [10.425, 6.272, 17.177], [7.733, 3.68, 17.194], [1.472, 10.274, 21.097], [1.815, 9.402, 17.323], [2.218, 0.832, 16.919], [6.695, 10.226, 15.298], [0.635, 10.38, 18.667], [1.663, 3.563, 12.795], [10.344, 5.244, 18.706], [7.288, 9.153, 16.705]]}, "structure_after_r2SCAN": {"cell_angstrom": [10.5, 10.5, 30.0], "elements": "O O Si O O O O O O O Si O O O Si Si O O Si Si O O Si Si O O Si O Si Si O Si Si Si Si Si O Si Si O Si O Si O O O O O Si O O O O O O Si O O O O O O O Si O O Si O O O O O Hf O O Hf O O O O O Hf Hf Hf O Hf O O O O Hf O O O Hf O O Hf Hf O O O O O O O Hf O O O Hf Hf Hf O O O O O O O O Hf O O O Hf Hf Hf O Hf O Hf O O Hf O O O O Hf Hf Hf O O O O O O Nb Nb O Nb O O O O O O O O Nb Nb Nb O O Nb O Nb O O O O", "tags": "0101110100101101000010010111110001110000000001010000111101111101111110002112122122111122222122111122112112122111211221212211211212222112112212211111111111111111111111111111", "positions_angstrom": [[8.918, 8.432, 8.436], [2.077, 8.508, 11.678], [9.775, 1.052, 7.203], [5.736, 8.386, 14.446], [7.766, 7.507, 10.732], [5.729, 0.716, 11.236], [4.837, 8.443, 8.034], [9.081, 6.606, 12.982], [6.283, 1.078, 8.65], [0.777, 1.049, 6.615], [5.233, 7.454, 13.202], [5.702, 6.305, 5.606], [10.071, 8.516, 10.717], [5.893, 4.343, 10.251], [7.134, 6.383, 6.478], [0.638, 9.26, 11.651], [3.78, 4.45, 5.351], [2.109, 9.531, 5.49], [1.842, 8.138, 6.332], [5.511, 2.351, 8.005], [3.995, 6.761, 14.055], [2.535, 3.349, 7.305], [4.111, 5.93, 6.002], [7.509, 3.938, 10.247], [6.579, 3.515, 7.782], [0.13, 9.428, 13.145], [0.384, 1.441, 10.089], [3.945, 5.178, 11.987], [7.848, 6.418, 11.941], [8.638, 8.672, 10.007], [4.159, 5.885, 7.626], [8.142, 3.76, 7.504], [2.794, 3.078, 8.874], [0.185, 2.841, 12.767], [4.398, 5.014, 10.435], [10.013, 5.582, 13.835], [8.94, 2.442, 6.903], [2.239, 0.499, 6.189], [9.228, 8.556, 6.846], [8.087, 7.658, 6.076], [5.133, 6.892, 8.469], [8.111, 5.044, 6.479], [3.501, 2.99, 6.04], [4.367, 2.756, 9.073], [4.866, 2.257, 6.53], [10.306, 2.466, 11.216], [2.849, 6.98, 5.683], [7.583, 2.337, 10.549], [3.508, 9.333, 8.364], [3.264, 0.193, 7.47], [6.653, 6.576, 8.02], [2.259, 8.384, 7.901], [6.424, 6.498, 12.712], [4.704, 6.554, 9.966], [9.781, 4.069, 13.3], [3.476, 9.292, 11.486], [0.204, 7.961, 6.388], [2.98, 4.466, 9.772], [7.891, 10.118, 10.218], [3.534, 0.155, 12.375], [4.692, 8.351, 11.979], [0.895, 0.173, 10.907], [8.663, 4.085, 9.015], [6.906, 0.908, 10.164], [3.578, 9.692, 9.915], [8.079, 4.928, 11.365], [4.865, 1.076, 12.553], [1.7, 2.109, 9.445], [10.469, 1.595, 13.768], [9.102, 10.183, 6.594], [2.8, 1.732, 5.258], [9.939, 0.973, 8.823], [10.2, 7.795, 24.27], [4.924, -0.139, 21.059], [6.341, 4.274, 15.131], [6.7, 2.547, 24.272], [1.588, 4.669, 20.978], [1.453, 3.84, 24.644], [3.2, 1.072, 22.883], [3.561, 7.495, 20.255], [10.198, 9.046, 22.686], [3.2, 2.546, 24.27], [4.297, 0.823, 17.589], [9.967, 9.747, 20.3], [3.491, 4.218, 14.902], [10.293, 4.034, 20.485], [8.45, 1.401, 24.697], [3.2, 6.323, 22.885], [6.701, 6.322, 22.884], [8.448, 9.09, 24.644], [8.45, 5.21, 23.172], [4.789, 9.664, 16.331], [10.201, 6.324, 22.881], [1.449, 1.399, 24.695], [7.822, 1.585, 17.636], [3.033, 2.179, 19.037], [0.426, 2.241, 19.981], [6.704, 4.137, 20.447], [3.2, 7.796, 24.272], [4.949, 1.4, 24.696], [8.386, 0.762, 15.722], [2.482, 8.566, 15.512], [10.199, 1.073, 22.884], [8.41, 6.627, 17.449], [8.442, 10.136, 18.684], [4.95, 6.65, 24.696], [2.865, 4.135, 16.96], [6.699, 9.045, 22.688], [10.199, 3.797, 22.69], [6.148, 1.306, 16.255], [6.552, 0.981, 20.557], [7.034, 5.192, 16.81], [6.701, 7.795, 24.271], [9.611, 5.664, 15.403], [9.817, 1.696, 17.669], [4.946, 3.841, 24.645], [8.446, 3.842, 24.646], [6.006, 0.774, 18.668], [6.7, 1.073, 22.884], [5.264, 2.617, 20.711], [8.452, 6.649, 24.697], [4.95, -0.04, 23.171], [8.391, 0.172, 21.12], [3.302, 7.649, 17.59], [3.2, 3.796, 22.686], [3.425, 3.664, 20.472], [4.641, 6.55, 18.938], [1.448, -0.04, 23.169], [4.886, 5.135, 20.917], [4.95, 5.21, 23.172], [4.949, 9.09, 24.645], [8.448, -0.039, 23.171], [6.699, 3.795, 22.688], [0.522, 7.748, 17.658], [3.259, 9.343, 20.611], [1.448, 9.09, 24.642], [3.445, 4.854, 18.748], [8.49, 4.901, 21.01], [3.2, 9.044, 22.687], [10.2, 2.546, 24.272], [5.261, 2.729, 14.893], [1.449, 5.21, 23.172], [1.448, 6.65, 24.696], [4.143, 2.606, 16.583], [1.336, 3.037, 17.011], [1.638, 5.641, 16.418], [7.707, 2.504, 19.727], [0.207, 9.723, 15.922], [2.73, 4.934, 13.386], [9.813, -0.054, 14.56], [6.271, 5.088, 18.708], [1.022, 1.605, 18.242], [9.229, 8.001, 19.83], [1.119, 5.917, 13.588], [8.125, 9.594, 13.995], [6.272, 7.891, 19.131], [5.221, 6.408, 16.743], [4.566, 2.613, 12.938], [3.307, 9.84, 18.662], [5.708, 0.717, 13.91], [4.208, 7.883, 15.84], [7.915, 8.287, 18.444], [10.486, 6.052, 17.163], [7.819, 3.492, 17.212], [1.411, 10.05, 21.05], [1.863, 9.165, 17.272], [2.261, 0.559, 16.864], [6.792, 10.075, 15.274], [0.676, 10.14, 18.624], [1.728, 3.433, 12.815], [10.382, 4.975, 18.661], [7.308, 8.964, 16.667]]}, "run_times": ["melt and quench of 2 cells with the learned potential PET-MAD, 64 runs (172 atoms): 2,460 to 5,323 s each on 4 vCPUs (AMD EPYC, Intel Xeon).", "r²SCAN relaxation, 128 runs (172 atoms): 103 to 619 s each on 16 vCPUs (AMD EPYC, Intel Xeon).", "HSE06 single point, 4 runs (172 atoms): 422 to 573 s each on 16 vCPUs (AMD EPYC)."]}